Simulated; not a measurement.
{"reaction": "Si(NMe2)3(NEtMe) → Si(NHMe)(NMe2)3 + C2H4", "what": "Loss of an alkene from NEtMe in tris(dimethylamino)(ethylmethylamino)silane, in the gas", "ligands": {"NMe2": "dimethylamido", "NEtMe": "ethylmethylamido", "NHMe": "methylamido"}, "about": "Each species is calculated as one uncharged molecule in vacuum, in its lowest form found, whatever its form in a real solid, liquid or vapour. Molecules are chosen to fill series, and some have never been made.", "series": ["Loss of an alkene from NEtMe in M(NMe2)3(NEtMe), in the gas", "Loss of an alkene from X in Si(NMe2)3X, in the gas", "Loss of an alkene from NEtMe in Si(NEtMe)Z3, in the gas"], "method": {"program": "The DFT code, in Gaussian basis sets, with all electrons and scalar relativity (X2C).", "structures": "Shapes, conformers and spins were searched with the learned potential OrbMol-v2. The lowest few of each spin were then relaxed in PBE0-D3(BJ), which also gave the harmonic vibrations. That used x2c-TZVPPall on C and H, and the energies' basis on other atoms.", "energies": "Single points on those structures, each with a search for lower electronic states, in x2c-TZVPPall (quadruple zeta from K on) with added diffuse functions, and with no counterpoise correction. Open shells are unrestricted, and so is a singlet where that lowers it. Each species has the spin that is lowest in ωB97M-V, which is the main method. ωB97M(2) is a double hybrid.", "CCSD(T)": "On restricted Hartree–Fock orbitals, in x2c-TZVPPall, plus MP2's change on going to x2c-QZVPPall with added diffuse functions. Hf to Hg instead have cc-pwCVTZ-PP and cc-pwCVQZ-PP, with core potentials. The valence is correlated, with any shells just under it, and the rest is frozen. It isn't extrapolated to a complete basis.", "thermal_terms": "An ideal gas at 1 bar, of rigid rotors with PBE0-D3(BJ)'s unscaled harmonic vibrations. The entropy of modes under about 100 cm⁻¹ is damped by Grimme's formula. Only one conformer counts, so entropies and free energies of floppy molecules are rough. All the methods share these terms, and the spin–orbit shift.", "charges_and_bond_orders": "Intrinsic charges and spin populations come from the DFT code's own form of intrinsic atomic orbitals, and bond orders are Wiberg–Mayer indices in similar orbitals.", "spin_orbit_coupling": "Only degenerate radicals' first-order lowering is counted, from their PBE0 orbitals, or for a free atom from the DFT code's built-in PBE atom."}, "check_against_measurements": "This kind of step is unchecked, as the check had no such case. On 16 measured enthalpies of reductive elimination (of H2, CH4, SiH4 or a halogen, mostly from groups 13 and 14), ωB97M-V is off by a mean of 11 kJ/mol (3.7%), and passes the marks that were set beforehand.", "check_of_the_search": "Of 139 random reactions that were searched again, with 2.5 times the effort and other random starts, 0 of 263 species and 2 of 32 saddles came out over 4 kJ/mol lower. The largest fall in a barrier was 41 kJ/mol (13%). The reaction enthalpies moved by a mean of 0.1 kJ/mol (0.04%). That leaves out 1 whose repeat hadn't ended.", "products_less_reactants": {"enthalpy_at_298_K_kJ_per_mol": {"ωB97M-V": 82.4, "PBE0-D3(BJ)": 94.4, "r²SCAN-D4": 85.1, "ωB97M(2)": 83.8, "CCSD(T)": 78.5}, "agreement": "The 5 values agree on its sign. They span 16 kJ/mol, or 19% of ωB97M-V's.", "its_parts_kJ_per_mol": {"ωB97M-V electronic energy": 93.2, "spin–orbit shift": 0.0, "PBE0-D3(BJ) zero-point energy": -15.0, "heating to 298 K": 4.2}, "PBE0-D3(BJ)_entropy_at_298_K_J_per_mol_K": 177, "ωB97M-V_Gibbs_energy_at_1_bar_kJ_per_mol": {"298 K": 30, "500 K": -7, "700 K": -44}, "D3(BJ)_dispersion's_part_of_PBE0's_value_kJ_per_mol": 18.9}, "barrier": {"path": "One step, in the reactant's spin, in which a hydrogen moves from the alkyl group's second carbon to the ligand's donor atom, whose bond to that group breaks. No other mechanism was searched, and one may be faster.", "search": "It's the lowest found in 48 tries with the learned potential OrbMol-v2, refined in PBE0-D3(BJ). Only the potential's own saddle, which lies close by, was followed downhill to both sides.", "check_against_measurements": "This kind of step is unchecked, as the check had no such case. A check on 9 measured activation energies (of β-hydride elimination from alkyls of B, Al and Ga, and of the decay of SiH4, Si2H6 and GeH4) missed its marks, as only 5 gave a saddle in PBE0. With ωB97M-V added for such saddles, 9 of the same cases give one, and ωB97M-V is off by a mean of 10 kJ/mol (6.3%), and most on Si2H6, whose saddle lies under its products. Its changes between like molecules are 83% off, and too few are clear for a verdict.", "from_the_separate_reactants_to_the_saddle_without_tunnelling": {"enthalpy_at_298_K_kJ_per_mol": {"ωB97M-V": 282.9, "PBE0-D3(BJ)": 279.2, "r²SCAN-D4": 274.3, "ωB97M(2)": 283.3, "CCSD(T)": 282.1}, "agreement": "The 5 values agree on its sign. They span 9 kJ/mol, or 3% of ωB97M-V's.", "its_parts_kJ_per_mol": {"ωB97M-V electronic energy": 296.7, "spin–orbit shift": 0.0, "PBE0-D3(BJ) zero-point energy": -12.8, "heating to 298 K": -1.0}, "PBE0-D3(BJ)_entropy_at_298_K_J_per_mol_K": -8, "ωB97M-V_Gibbs_energy_at_1_bar_kJ_per_mol": {"298 K": 285, "500 K": 286, "700 K": 287}, "D3(BJ)_dispersion's_part_of_PBE0's_value_kJ_per_mol": -1.8}, "saddle_in_PBE0-D3(BJ)": {"imaginary_wavenumber_cm⁻¹": 790, "breaking": [{"bond": "C–H", "length_Å": 1.764, "order": 0.26}, {"bond": "N–C", "length_Å": 1.562, "order": 0.84}], "forming": [{"bond": "N–H", "length_Å": 1.125, "order": 0.59}], "moving_hydrogen's_intrinsic_charge_e": 0.29, "centre's_intrinsic_charge_e": 1.49, "atoms_Å": "Si 0.000 0.000 0.000; C 1.601 -2.201 0.079; N 0.255 -1.681 0.090; C -0.751 -2.697 -0.116; H 1.865 -2.645 -0.891; H 2.322 -1.411 0.295; H 1.719 -2.980 0.841; H -1.761 -2.286 -0.050; H -0.667 -3.475 0.652; H -0.641 -3.188 -1.093; C -0.014 1.975 -1.965; N -0.018 0.578 -1.608; C -0.264 -0.291 -2.734; H 0.760 2.185 -2.715; H 0.188 2.596 -1.093; H -0.975 2.291 -2.395; H -0.203 -1.335 -2.431; H 0.481 -0.124 -3.522; H -1.255 -0.122 -3.174; C 2.363 1.425 0.271; N 1.141 0.936 0.860; C 1.148 1.005 2.301; H 2.346 1.297 -0.811; H 3.241 0.892 0.660; H 2.507 2.491 0.489; H 1.957 0.401 2.734; H 0.208 0.642 2.716; H 1.290 2.038 2.640; C -3.350 -1.136 1.618; C -2.056 -0.532 2.046; N -1.628 0.238 0.755; C -2.111 1.622 0.792; H -3.402 -2.215 1.757; H -2.473 -0.352 0.304; H -4.231 -0.662 2.051; H -1.264 -1.252 2.252; H -2.072 0.210 2.850; H -1.553 2.206 1.524; H -3.169 1.599 1.065; H -2.012 2.088 -0.187"}}, "rates": {"method": "Transition-state theory for this one path, with no tunnelling or recrossing. It's capped where the step or its reverse would outrun the collisions of hard spheres 5 Å across. It's the forward rate alone, in the high-pressure limit, so a small molecule at a reactor's pressure can be far slower, and a surface far faster. The rates aren't checked against measurements, and an error of 10 kJ/mol changes one 8-fold at 300 °C. The methods share their entropies, whose error can be tenfold too, and isn't in the spread.", "200 °C": {"log10_of_the_rate_per_s": {"ωB97M-V": -18.6, "PBE0-D3(BJ)": -18.2, "r²SCAN-D4": -17.6, "ωB97M(2)": -18.6, "CCSD(T)": -18.5}, "spread_across_methods_in_powers_of_ten": 1.0, "in_ωB97M-V": {"set_by": "the saddle", "ΔH_kJ_per_mol": 283, "log10_of_the_prefactor_of_exp(−ΔH/RT)_per_s": 12.6}}, "300 °C": {"log10_of_the_rate_per_s": {"ωB97M-V": -13.0, "PBE0-D3(BJ)": -12.7, "r²SCAN-D4": -12.2, "ωB97M(2)": -13.1, "CCSD(T)": -12.9}, "spread_across_methods_in_powers_of_ten": 0.8, "in_ωB97M-V": {"set_by": "the saddle", "ΔH_kJ_per_mol": 283, "log10_of_the_prefactor_of_exp(−ΔH/RT)_per_s": 12.8}}, "400 °C": {"log10_of_the_rate_per_s": {"ωB97M-V": -9.1, "PBE0-D3(BJ)": -8.8, "r²SCAN-D4": -8.4, "ωB97M(2)": -9.1, "CCSD(T)": -9.0}, "spread_across_methods_in_powers_of_ten": 0.7, "in_ωB97M-V": {"set_by": "the saddle", "ΔH_kJ_per_mol": 283, "log10_of_the_prefactor_of_exp(−ΔH/RT)_per_s": 12.8}}}, "species": [{"species": "Si(NMe2)3(NEtMe)", "name": "tris(dimethylamino)(ethylmethylamino)silane", "formula": "C9H26N4Si", "spin": "singlet", "starts_relaxed": {"by the learned potential": 40, "by DFT, until clearly higher": 2}, "in_PBE0-D3(BJ)": {"bonds_to_the_centre": [{"ligand": "NMe2", "count": 3, "distances_Å": {"Si–N": 1.72}, "bond_order": 0.81, "relaxed_force_constant_N_per_m": 414, "ligand's_intrinsic_charge_e": -0.37}, {"ligand": "NEtMe", "count": 1, "distances_Å": {"Si–N": 1.72}, "bond_order": 0.81, "relaxed_force_constant_N_per_m": 414, "ligand's_intrinsic_charge_e": -0.37}], "angles_degrees": {"N–Si–N": [104, 105, 112]}, "centre's_charge_e": {"intrinsic": 1.48, "Bader": 3.15}, "dipole_moment_D": 0.08, "highest_filled_level_eV": -5.83, "orbital_gap_eV": 5.58, "zero_point_energy_kJ_per_mol": 947.3, "entropy_at_298_K_J_per_mol_K": 595, "strongest_harmonic_infrared_bands_[cm⁻¹,km/mol]": [[1023, 382], [1331, 205], [2972, 578], [3002, 177], [3007, 209]], "atoms_Å": "Si 0.000 0.000 0.000; C 1.294 -2.296 0.857; N 0.336 -1.687 -0.027; C -0.489 -2.647 -0.713; H 1.930 -3.007 0.315; H 1.943 -1.539 1.297; H 0.814 -2.850 1.678; H -1.206 -2.139 -1.359; H -1.054 -3.284 -0.016; H 0.118 -3.315 -1.339; C -1.343 1.452 -1.942; N -0.444 0.376 -1.620; C 0.235 -0.154 -2.773; H -0.818 2.325 -2.358; H -1.886 1.778 -1.055; H -2.085 1.134 -2.686; H 0.920 -0.949 -2.479; H 0.814 0.616 -3.303; H -0.480 -0.571 -3.496; C 2.362 1.395 -0.391; N 1.356 0.921 0.521; C 1.731 1.070 1.903; H 2.007 1.333 -1.419; H 3.297 0.818 -0.320; H 2.612 2.444 -0.188; H 2.663 0.535 2.140; H 0.947 0.683 2.554; H 1.894 2.126 2.158; C -3.534 -0.507 0.659; C -2.260 -0.586 1.488; N -1.247 0.380 1.123; C -1.507 1.719 1.589; H -4.263 -1.248 0.995; H -3.317 -0.693 -0.395; H -4.003 0.476 0.736; H -1.832 -1.587 1.396; H -2.506 -0.453 2.550; H -1.589 1.745 2.684; H -2.437 2.142 1.186; H -0.693 2.382 1.297"}}, {"species": "Si(NHMe)(NMe2)3", "name": "tris(dimethylamino)(methylamino)silane", "formula": "C7H22N4Si", "spin": "singlet", "starts_relaxed": {"by the learned potential": 32, "by DFT, until clearly higher": 2}, "in_PBE0-D3(BJ)": {"bonds_to_the_centre": [{"ligand": "NHMe", "count": 1, "distances_Å": {"Si–N": 1.715}, "bond_order": 0.83, "relaxed_force_constant_N_per_m": 422, "ligand's_intrinsic_charge_e": -0.38}, {"ligand": "NMe2", "count": 3, "distances_Å": {"Si–N": 1.718}, "bond_order": 0.81, "relaxed_force_constant_N_per_m": 418, "ligand's_intrinsic_charge_e": -0.37}], "angles_degrees": {"N–Si–N": [105, 110, 111, 113]}, "centre's_charge_e": {"intrinsic": 1.5, "Bader": 3.16}, "dipole_moment_D": 0.45, "highest_filled_level_eV": -5.87, "orbital_gap_eV": 5.62, "zero_point_energy_kJ_per_mol": 798.2, "entropy_at_298_K_J_per_mol_K": 554, "strongest_harmonic_infrared_bands_[cm⁻¹,km/mol]": [[1024, 404], [1331, 211], [2968, 471], [2976, 178], [3008, 307]], "atoms_Å": "Si 0.000 0.000 0.000; C -0.947 -0.014 2.673; N -0.588 -0.695 1.453; H -1.015 1.058 2.481; H -1.922 -0.338 3.052; H -0.216 -0.156 3.479; H -0.537 -1.696 1.542; C -0.511 2.553 -0.949; N -0.988 1.380 -0.266; C -2.414 1.384 -0.064; H -0.916 2.637 -1.968; H -0.798 3.465 -0.409; H 0.577 2.537 -1.020; H -2.967 1.448 -1.012; H -2.727 0.473 0.447; H -2.725 2.242 0.548; C 2.505 0.619 -1.056; N 1.663 0.429 0.095; C 2.253 0.916 1.314; H 3.455 0.078 -0.944; H 2.757 1.678 -1.219; H 2.008 0.249 -1.953; H 1.612 0.692 2.167; H 2.422 2.003 1.293; H 3.225 0.440 1.496; C 0.769 -2.297 -1.328; N -0.087 -1.140 -1.285; C -1.236 -1.250 -2.144; H 1.142 -2.475 -2.346; H 0.250 -3.214 -1.010; H 1.632 -2.153 -0.676; H -1.820 -0.330 -2.118; H -0.930 -1.422 -3.184; H -1.900 -2.080 -1.859"}}, {"species": "C2H4", "name": "ethylene", "formula": "C2H4", "smiles": "C=C", "spin": "singlet"}], "run_times": ["search over shapes, conformers and spins, with the learned potential OrbMol-v2, 3 runs (6 to 40 atoms): 14 to 256 s each on 4 vCPUs (AMD EPYC).", "PBE0-D3(BJ) relaxations and vibrations, in the DFT code, 2 runs (34 to 40 atoms): 228 to 387 s each on 16 vCPUs (AMD EPYC).", "single points in four functionals, with PBE0's charges and bond orders, in the DFT code, 3 runs (34 to 40 atoms): 147 to 290 s each on 16 vCPUs (AMD EPYC).", "PBE0-D3(BJ) relaxations and vibrations, in the DFT code (6 atoms): 10 s on 4 vCPUs (AMD EPYC).", "single points in four functionals, with PBE0's charges and bond orders, in the DFT code (6 atoms): 17 s on 4 vCPUs (AMD EPYC).", "CCSD(T) in a triple-zeta basis, and MP2 in a quadruple-zeta one, in the DFT code, 3 runs (34 to 40 atoms): 62 to 96 s each on one H200.", "CCSD(T) in a triple-zeta basis, and MP2 in a quadruple-zeta one, in the DFT code (6 atoms): 5 s on 4 vCPUs (AMD EPYC).", "search for the saddle point, with the learned potential OrbMol-v2 (40 atoms): 1,939 s on 4 vCPUs (AMD EPYC).", "PBE0-D3(BJ) saddle search and vibrations, in the DFT code (40 atoms): 335 s on 16 vCPUs (AMD EPYC)."]}